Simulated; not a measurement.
{"formula": "Cr2ZnC", "space_group": "P6_3/mmc", "property": "electric field gradients and quadrupole couplings", "method": {"name": "r²SCAN", "program": "dft", "known_error": "In our tests on 74 crystals, none a known magnet or with a U, 83 quadrupole couplings lay typically 10% from the measured ones, but small ones can be far off, and in four salts with nearly degenerate d orbitals Fe's Mössbauer splittings were mostly 1.6 to 3 times too large."}, "notes": ["The gradients are for atoms at rest. Vzz is the tensor's principal value of largest size. A coupling is the size of eQVzz/h, for the isotope's tabulated quadrupole moment Q (Stone, IAEA, INDC(NDS)-0833, 2021).", "The gradients are those of the magnetic state, whose order, uneven filling of the orbitals or slight distortion can give a site a gradient or an asymmetry that the structure's symmetry forbids. Where it makes a site's atoms differ, the largest is given. An NQR line leaves out the hyperfine field of that order, which would split it.", "The remaining notes are on the crystal's structure and ground state.", "r²SCAN puts the magnetic metals Cr, Fe and Co too low in energy beside many of their compounds, so one that has been made can seem unstable, most of all where that element is among its competing phases.", "r²SCAN can give a metal moments that are too large, or that the real one lacks, and can choose the wrong order."], "caution": "Some of these results are doubtful; see the notes after them.", "values": {"sites": {"Cr": {"Vzz_1e21_V_per_m2": 1.09, "asymmetry": 0.69, "isotope": "53Cr", "quadrupole_coupling_size_MHz": 3.97, "highest_NQR_line_MHz": 2.13}, "Zn": {"Vzz_1e21_V_per_m2": -6.62, "asymmetry": 0.04, "Vzz_axis": "along c", "isotope": "67Zn", "quadrupole_coupling_size_MHz": 19.5, "highest_NQR_line_MHz": 5.86}, "C": {"Vzz_1e21_V_per_m2": 0.6, "asymmetry": 0.04}}}, "structure": {"cell": {"a": 2.847, "c": 12.877}, "sites": [["Cr", "4f", "1/3", "2/3", 0.5851], ["Zn", "2c", "1/3", "2/3", 0.25], ["C", "2a", 0, 0, 0]], "relaxed_in": "r²SCAN", "starting_structure": "a calculated one from the Open Quantum Materials Database"}, "ground_state": {"method": "r²SCAN", "program": "dft", "energy_above_hull_meV_per_atom": 73, "magnetic_order": "antiferromagnetic"}, "notes_on_the_results": {"notes": ["At Cr and C, a coarser mesh of k-points may change the gradient by up to a quarter, or by 0.04 × 10²¹ V/m² where it is small.", "The remaining notes are on the crystal's structure and ground state.", "In its magnetic order, a distortion strains the crystal by up to 0.5% and shifts atoms by up to 0.05 Å, which is averaged out in the structure that is given."]}, "run_times": {"this_property": ["r²SCAN single point with electric field gradients, 2 runs (16 atoms, spin-polarised): 36 s (504 k-points) and 44 s (1,064 k-points) on 16 vCPUs (AMD EPYC)."]}}